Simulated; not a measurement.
{"material": "amorphous Ti₀.₇Nd₀.₃O₁.₈₅ on GaN", "family": "amorphous insulators on GaN and silicon carbide", "design": {"channel": "GaN", "host": "Ti", "guest": "Nd", "share": 0.3, "nitrogen": 0}, "what": "one cell of amorphous Ti₀.₇Nd₀.₃O₁.₈₅", "formula": "Nd10Ti24O63", "method": "Quenched from the melt with the learned potential PET-MAD, which also gave the vibrations, and relaxed with its cell in r²SCAN (our DFT code). The gap with vibrations is from one snapshot, so its difference from the gap at rest is noisy. A gap is at Γ. It passes over one filled level for every 20 anions, and up to as many empty ones that are spread over fewer than ten atoms. Our DFT code is version 0.2.0, and VASP is version 6.6.1, in our patched build r10. PET-MAD gives forces in two ways, as the gradient of its energy and by a quicker direct prediction, which needn't agree with it. This cell was quenched with the gradient, and the glasses in the method's own check against measurements with the direct forces. The optical permittivity is from r²SCAN in VASP.", "check_against_measurements": {"summary": "Barriers for holes were compared with 18 photoemission values from three groups, mostly of simple oxides on GaN. A change of insulator within one group's values was 0.63 eV off, against 1.03 eV for predicting no change, but among the metal oxides alone it was hardly better than predicting no change. Barriers for electrons failed the same check (1.6 eV off, no better than no change), and oxynitrides, the interface's own dipole and the other properties are unchecked.", "properties": {"barrier for holes": {"bar": "missed, with an error in a change of 0.63 eV, where 0.5 was allowed and predicting no change gives 1.03", "least_change_taken_as_resolved": "0.65 eV"}}, "failed": {"barrier for electrons": "an error in a change of 1.63 eV, against a bar of 0.50 and 1.60 for predicting no change"}}, "known_limit": "Against 12 measured cases on GaN and SiC, ten of this method's conduction edges were within about 0.8 eV, as often high as low. MgO's was about 3 eV too low, and that of an oxide of Al and Ti 1.5 eV too high. So a change in the barrier for electrons between insulators was no better than predicting none. Where our DFT code holds a lanthanide's 4f shell in the core, it uses pslibrary's PAW files with an added f projector. That projector was set by agreement with VASP, so a repeat in VASP isn't wholly independent.", "caveats": ["The learned potential treated Nd as La. DFT has Nd with its 4f shell in the core, so the edges leave out any 4f levels.", "By our own rule, a cell is partly crystallised if its cations' strongest Bragg peak is over half a perfect crystal's. Glassy ones have 0.15 to 0.4 of it, and some lie between.", "The hybrid's gaps of these glasses can miss those of real films by about 2 eV either way. Silica's is 9.9 eV against a measured 8.9 (Afanas'ev and Stesmans, 2000), and MgO's barriers on GaN are 2.3 eV for holes and 0.1 for electrons, against a measured 1.2 and 2.8 (Supardan and colleagues, 2019)."], "quench_ps": 14.1, "partly_crystallised": false, "density_g_cm3": 4.429, "optical_permittivity_zz": 4.259, "gap_ev": {"r2scan": 3.388, "hse06": 4.557, "dielectric_dependent_pbe0": 5.18, "dielectric_dependent_pbe0_with_vibrations": 4.84}, "cations": {"Nd": {"anions_around": 7.5, "median_bond_angstrom": 2.464}, "Ti": {"anions_around": 5.208, "median_bond_angstrom": 1.909}}, "largest_force_left_ev_angstrom": 0.026, "structure_from_learned_potential": {"lattice_angstrom": [[11.108, 0.0, 0.0], [0.0, 11.108, 0.0], [0.0, 0.0, 11.108]], "sites_fractional": [["O", 0.5063, 0.4306, 0.541], ["Ti", 0.3786, 0.6908, 0.8496], ["O", 0.1931, 0.9859, 0.4414], ["O", 0.4067, 0.0696, 0.3447], ["Ti", 0.8731, 0.4802, 0.2159], ["Ti", 0.3431, 0.4446, 0.4738], ["O", 0.9216, 0.7992, 0.0732], ["Ti", 0.9704, 0.9348, 0.9657], ["O", 0.2132, 0.7895, 0.2924], ["O", 0.7302, 0.1471, 0.0851], ["Nd", 0.3571, 0.1531, 0.6883], ["O", 0.2024, 0.5275, 0.1857], ["O", 0.2117, 0.0039, 0.6964], ["O", 0.632, 0.3053, 0.3213], ["O", 0.9842, 0.7822, 0.8399], ["Nd", 0.4012, 0.51, 0.1539], ["Ti", 0.7825, 0.7103, 0.5257], ["Ti", 0.3223, 0.2145, 0.3452], ["O", 0.7683, 0.3761, 0.1238], ["Ti", 0.4273, 0.8217, 0.0836], ["O", 0.1094, 0.769, 0.5928], ["O", 0.2087, 0.6893, 0.82], ["O", 0.8516, 0.1368, 0.3443], ["Nd", 0.1155, 0.6374, 0.3871], ["O", 0.8151, 0.9455, 0.87], ["O", 0.4991, 0.9663, 0.6839], ["O", 0.4269, 0.3333, 0.7943], ["O", 0.4708, 0.1813, 0.1281], ["O", 0.4541, 0.8296, 0.9127], ["Ti", 0.0226, 0.1531, 0.7212], ["O", 0.3034, 0.4534, 0.6384], ["O", 0.8811, 0.6808, 0.6626], ["Nd", 0.2041, 0.1023, 0.033], ["O", 0.8513, 0.4319, 0.3624], ["O", 0.5742, 0.5474, 0.3372], ["O", 0.5922, 0.1965, 0.8997], ["O", 0.7326, 0.5503, 0.5271], ["O", 0.191, 0.1939, 0.2566], ["O", 0.382, 0.367, 0.3226], ["Ti", 0.4959, 0.6921, 0.3746], ["Ti", 0.1235, 0.9411, 0.5843], ["Nd", 0.8389, 0.4252, 0.681], ["Nd", 0.1162, 0.6929, 0.0511], ["O", 0.6366, 0.0497, 0.5039], ["O", 0.3534, 0.601, 0.4137], ["O", 0.8805, 0.7334, 0.4012], ["Ti", 0.6389, 0.2722, 0.1534], ["O", 0.4541, 0.5507, 0.8993], ["Ti", 0.8523, 0.7422, 0.211], ["Ti", 0.5004, 0.0444, 0.2002], ["O", 0.5622, 0.9349, 0.089], ["O", 0.886, 0.2273, 0.7589], ["O", 0.0885, 0.5059, 0.9704], ["O", 0.3664, 0.1265, 0.9036], ["O", 0.7223, 0.8487, 0.6384], ["O", 0.2878, 0.2472, 0.5004], ["O", 0.1646, 0.2548, 0.7341], ["Ti", 0.8154, 0.7996, 0.7815], ["Nd", 0.6027, 0.993, 0.8847], ["O", 0.0053, 0.3844, 0.1908], ["O", 0.5501, 0.3788, 0.0586], ["O", 0.0265, 0.0727, 0.869], ["Nd", 0.6816, 0.5357, 0.9594], ["O", 0.7606, 0.6179, 0.1626], ["O", 0.6326, 0.4776, 0.7501], ["O", 0.6406, 0.0888, 0.2742], ["O", 0.0818, 0.2571, 0.0151], ["Nd", 0.8845, 0.2488, 0.9686], ["Ti", 0.6435, 0.4383, 0.443], ["O", 0.1261, 0.9066, 0.0056], ["O", 0.7815, 0.8938, 0.2417], ["O", 0.3298, 0.695, 0.04], ["O", 0.1638, 0.4425, 0.4582], ["O", 0.4253, 0.8495, 0.4409], ["Ti", 0.4516, 0.2679, 0.9439], ["O", 0.3062, 0.3496, 0.04], ["Ti", 0.704, 0.1745, 0.4196], ["O", 0.6245, 0.7565, 0.4618], ["Ti", 0.1445, 0.4026, 0.0737], ["O", 0.4356, 0.6528, 0.7026], ["O", 0.4849, 0.7305, 0.2153], ["O", 0.7111, 0.7249, 0.8673], ["O", 0.8362, 0.4375, 0.8848], ["Ti", 0.477, 0.4863, 0.7275], ["Ti", 0.1438, 0.3906, 0.6323], ["Ti", 0.0711, 0.6849, 0.7311], ["Ti", 0.807, 0.0456, 0.2048], ["O", 0.981, 0.6261, 0.2242], ["Nd", 0.0224, 0.2724, 0.3716], ["O", 0.9925, 0.0365, 0.6022], ["O", 0.0094, 0.3028, 0.5763], ["O", 0.3466, 0.9436, 0.1679], ["O", 0.9359, 0.0427, 0.0981], ["Ti", 0.5794, 0.9085, 0.5589], ["O", 0.0572, 0.5184, 0.6917], ["Ti", 0.3033, 0.9115, 0.3466], ["O", 0.7224, 0.2958, 0.5269]]}, "structure_after_r2scan": {"lattice_angstrom": [[11.599, 0.07, -0.113], [0.07, 10.957, -0.073], [-0.113, -0.073, 10.619]], "sites_fractional": [["O", 0.4981, 0.4194, 0.5485], ["Ti", 0.3842, 0.6835, 0.8428], ["O", 0.1929, 0.9888, 0.4147], ["O", 0.4166, 0.0458, 0.3366], ["Ti", 0.8857, 0.4881, 0.2167], ["Ti", 0.3411, 0.4145, 0.4836], ["O", 0.9412, 0.8063, 0.0764], ["Ti", 0.982, 0.9375, 0.9583], ["O", 0.1973, 0.7807, 0.2755], ["O", 0.7628, 0.1506, 0.0553], ["Nd", 0.3539, 0.1463, 0.6965], ["O", 0.2003, 0.5277, 0.1962], ["O", 0.2341, 0.9805, 0.6796], ["O", 0.6378, 0.3231, 0.311], ["O", 0.9881, 0.7823, 0.8333], ["Nd", 0.3998, 0.5162, 0.1711], ["Ti", 0.7614, 0.7149, 0.525], ["Ti", 0.3247, 0.1967, 0.3238], ["O", 0.7726, 0.3812, 0.1174], ["Ti", 0.4179, 0.8187, 0.0832], ["O", 0.105, 0.7633, 0.5776], ["O", 0.2199, 0.6938, 0.8072], ["O", 0.8502, 0.1539, 0.3344], ["Nd", 0.1309, 0.6202, 0.3915], ["O", 0.8229, 0.9419, 0.8772], ["O", 0.5267, 0.9956, 0.7064], ["O", 0.462, 0.309, 0.8111], ["O", 0.386, 0.1831, 0.1525], ["O", 0.4576, 0.8227, 0.905], ["Ti", 0.0158, 0.1592, 0.7101], ["O", 0.2998, 0.4226, 0.6575], ["O", 0.8604, 0.6719, 0.6597], ["Nd", 0.1926, 0.0979, 0.0463], ["O", 0.8915, 0.4403, 0.3715], ["O", 0.5488, 0.5548, 0.3416], ["O", 0.5522, 0.1471, 0.0211], ["O", 0.721, 0.5525, 0.5125], ["O", 0.1809, 0.1908, 0.2585], ["O", 0.375, 0.3589, 0.318], ["Ti", 0.4615, 0.6967, 0.4108], ["Ti", 0.1359, 0.9365, 0.566], ["Nd", 0.8418, 0.4334, 0.6679], ["Nd", 0.1252, 0.7063, 0.0709], ["O", 0.6487, 0.0557, 0.4887], ["O", 0.3384, 0.5817, 0.4244], ["O", 0.8441, 0.7532, 0.3958], ["Ti", 0.6522, 0.2691, 0.1346], ["O", 0.4699, 0.549, 0.9038], ["Ti", 0.8562, 0.7526, 0.2088], ["Ti", 0.4958, 0.0583, 0.1804], ["O", 0.5532, 0.9155, 0.1046], ["O", 0.8848, 0.2364, 0.7577], ["O", 0.0961, 0.5275, 0.9607], ["O", 0.3384, 0.1379, 0.9106], ["O", 0.7352, 0.8635, 0.6488], ["O", 0.3203, 0.2323, 0.4973], ["O", 0.1614, 0.2389, 0.7254], ["Ti", 0.8221, 0.7906, 0.7916], ["Nd", 0.6225, 0.9642, 0.9087], ["O", 0.0032, 0.3852, 0.167], ["O", 0.5469, 0.378, 0.0685], ["O", 0.0253, 0.0753, 0.8649], ["Nd", 0.6849, 0.5336, 0.9633], ["O", 0.7731, 0.6236, 0.1557], ["O", 0.6402, 0.4713, 0.7492], ["O", 0.6361, 0.1168, 0.2452], ["O", 0.1029, 0.2721, 0.9901], ["Nd", 0.9081, 0.275, 0.9705], ["Ti", 0.621, 0.4425, 0.4422], ["O", 0.132, 0.904, 0.9912], ["O", 0.7797, 0.9072, 0.2061], ["O", 0.3313, 0.6857, 0.0344], ["O", 0.1666, 0.4179, 0.4606], ["O", 0.3698, 0.8264, 0.4659], ["Ti", 0.424, 0.265, 0.9737], ["O", 0.3114, 0.3786, 0.0271], ["Ti", 0.7072, 0.1882, 0.4083], ["O", 0.5963, 0.7731, 0.4878], ["Ti", 0.1506, 0.4171, 0.0615], ["O", 0.4366, 0.6333, 0.692], ["O", 0.4425, 0.7447, 0.2464], ["O", 0.711, 0.7336, 0.8829], ["O", 0.8437, 0.4561, 0.8815], ["Ti", 0.49, 0.4693, 0.7385], ["Ti", 0.142, 0.3859, 0.6367], ["Ti", 0.0838, 0.6857, 0.7307], ["Ti", 0.8269, 0.0576, 0.1842], ["O", 0.9832, 0.6324, 0.2355], ["Nd", 0.0226, 0.2713, 0.3642], ["O", 0.0102, 0.0363, 0.589], ["O", 0.0057, 0.3012, 0.5767], ["O", 0.3303, 0.9418, 0.1433], ["O", 0.9666, 0.0532, 0.1082], ["Ti", 0.6035, 0.9292, 0.5773], ["O", 0.0569, 0.5237, 0.682], ["Ti", 0.298, 0.8968, 0.3304], ["O", 0.7196, 0.3048, 0.5267]]}, "run_times": ["r²SCAN and HSE06 on the channel's crystal in our DFT code (4 atoms): 11 s on 16 vCPUs (Intel Xeon).", "melt and quench of the insulator on the channel with PET-MAD, 10 runs (291 atoms): 588 to 1,974 s each on 16 vCPUs (AMD EPYC, Intel Xeon).", "r²SCAN relaxation of the stack in our DFT code, 10 runs (381 atoms): 608 to 1,703 s each on 16 vCPUs (Intel Xeon).", "melt, quench and vibrations of the glass with PET-MAD, on its energy's gradient, 6 runs (97 atoms): 2,768 to 2,967 s each on 4 vCPUs (AMD EPYC).", "r²SCAN relaxation of the glass in our DFT code, 6 runs (97 atoms): 159 to 588 s each on 16 vCPUs (AMD EPYC).", "levels of the glass in our DFT code, once with HSE06 and twice with dielectric-dependent PBE0, 6 runs (97 atoms): 223 to 446 s each on 16 vCPUs (AMD EPYC)."]}